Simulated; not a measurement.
{"material": "amorphous Zr₆₇Ti₃₃", "nominal_atomic_percent": {"Ti": 33.0, "Zr": 67.0}, "how_its_cells_were_made": "The learned potential PET-MAD-S 1.6 cooled 6 melts of about 100 atoms (starting temperature 1600 to 1800 K) at 13 to 130 K/ps, with its pressure corrected to DFT's, to 45% of their starting temperature, and then to 300 K in a few ps. VASP, in r²SCAN at one k-point, without spin, then relaxed each glass's atoms and volume at 0 K. So fast a quench leaves more disorder than a real glass has, and the composition may really crystallise or unmix.", "cell": "Number 2 of 3. One cell's values scatter about the glass's.", "atoms_in_the_cell": {"Ti": 33, "Zr": 67}, "structure": {"method": "A learned potential's quench, relaxed in r²SCAN by VASP.", "cubic_cell_side_angstrom": 12.864, "positions_angstrom": {"Ti": [[6.52, 0.9, 12.59], [6.81, 1.88, 5.35], [2.95, 3.43, 9.37], [7.6, 2.5, 7.89], [10.21, 7.72, 2.95], [12.83, 5.81, 12.17], [8.87, 0.43, 6.66], [1.46, 3.13, 1.89], [6.16, 0.05, 7.44], [4.8, 5.82, 5.65], [2.03, 7.89, 12.63], [9.19, 12.0, 9.1], [10.53, 8.14, 6.14], [4.86, 7.63, 0.4], [4.0, 10.92, 6.76], [3.6, 0.67, 8.19], [4.86, 10.75, 9.14], [7.93, 12.1, 1.85], [0.87, 1.42, 8.91], [8.07, 9.69, 10.25], [11.81, 3.55, 0.64], [5.53, 4.77, 1.77], [6.65, 12.35, 10.15], [9.08, 9.03, 0.56], [7.01, 4.63, 4.27], [9.93, 5.2, 7.82], [9.72, 5.81, 4.92], [7.27, 5.17, 6.81], [10.7, 9.52, 8.85], [10.71, 11.27, 1.54], [10.11, 6.27, 0.53], [1.8, 1.27, 3.82], [1.06, 12.64, 11.35]], "Zr": [[11.98, 1.35, 6.15], [9.42, 3.19, 5.55], [1.46, 2.86, 11.87], [7.78, 3.89, 12.78], [3.13, 10.21, 11.43], [12.43, 5.74, 2.4], [4.87, 3.16, 6.87], [7.72, 4.76, 9.81], [3.82, 0.38, 11.14], [8.66, 11.73, 12.08], [5.5, 8.13, 10.22], [2.27, 6.14, 10.44], [4.3, 2.98, 3.62], [2.68, 0.08, 1.14], [12.35, 12.28, 3.8], [10.46, 11.06, 6.32], [11.53, 1.28, 11.17], [4.18, 0.45, 5.22], [2.84, 8.59, 8.74], [0.17, 9.5, 6.96], [10.4, 4.32, 11.01], [2.23, 5.82, 7.41], [6.74, 9.41, 2.12], [9.3, 10.19, 3.78], [12.29, 6.87, 8.45], [7.69, 6.58, 2.11], [5.61, 2.37, 10.09], [12.41, 9.41, 3.9], [5.15, 9.71, 4.5], [8.54, 1.75, 10.49], [1.3, 12.35, 6.28], [7.56, 10.27, 7.34], [11.95, 8.45, 0.75], [0.11, 4.15, 9.37], [1.82, 11.25, 8.94], [1.77, 7.84, 2.58], [11.88, 12.29, 8.74], [4.98, 5.49, 8.77], [2.32, 11.19, 3.72], [2.68, 8.47, 5.47], [11.32, 10.95, 11.57], [9.6, 1.51, 0.76], [10.57, 2.41, 8.42], [9.54, 4.1, 2.54], [5.39, 8.21, 7.22], [0.15, 6.92, 5.25], [2.69, 5.33, 0.9], [5.18, 12.53, 2.31], [1.98, 2.79, 6.43], [12.21, 4.42, 6.31], [8.39, 7.51, 8.4], [10.43, 7.43, 10.85], [7.47, 7.05, 11.96], [12.67, 0.83, 1.15], [4.98, 5.05, 11.68], [0.79, 10.57, 0.87], [4.28, 2.57, 0.51], [7.11, 11.94, 4.74], [12.19, 2.87, 3.61], [0.35, 8.99, 10.55], [2.18, 5.06, 4.1], [3.73, 9.89, 1.56], [5.98, 10.47, 12.35], [7.58, 7.77, 5.15], [7.11, 2.09, 2.47], [9.69, 0.61, 3.7], [4.69, 7.04, 3.2]]}}, "density": {"method": "The volume that VASP's r²SCAN gave after the learned potential's quench.", "known_error": "Against 31 measured amorphous metals it was 3% high on average, and its root-mean-square error in a change was 9%.", "g_per_cm3": 6.0}, "resistivity": {"method": "Calculated by the Kubo–Greenwood formula, in r²SCAN without spin, by our plane-wave PAW DFT code, at 500 eV on a shifted 3×3×3 mesh. The formula's delta function is broadened to a half-width of 0.1 eV at 1/e of its height. The conductivity is averaged over the axes. The structure is VASP's relaxed one, with no thermal motion, so the temperature enters only by the Fermi function. Spin–orbit coupling, localisation beyond the cell, and a real sample's impurities, voids and surfaces are left out.", "known_error": "It narrowly missed our bar on 93 measured amorphous metals with under 40% of Mn, Fe and Co. It was about 10% low on average, and the root-mean-square error of the logarithm was 26% (32% among films), against 53% for one constant. By a split made afterwards, the 71 that are based on transition metals give 21% against 28%, with 83% of clearly different pairs in the right order, where our bar is 85%. All ten that measure over 300 µΩ cm came out at 0.4 to 0.7 of that. Only one of the 93 held nitrogen, and none was a boride or phosphide of an early transition metal.", "cautions": ["Some of these results are doubtful; see the notes after them."], "at_300_k_microohm_cm": 147.0, "at_other_broadenings_microohm_cm": {"0.05 eV": 149.0, "0.2 eV": 140.0, "0.4 eV": 135.0}, "notes_on_the_results": {"cautions": ["In this cell, Bragg reflections are stronger than in most of our glasses, and such partial order can lower the resistivity.", "Among the checked alloys that were calculated at 100 to 200 µΩ cm, one constant did as well as this method (22%), so a small difference from another such alloy may not be real."]}}, "density_of_states": {"method": "Our sums over the same levels, in r²SCAN without spin, by our plane-wave PAW DFT code, each broadened by exp(−x²/s²) with s = 0.15 eV, and counting both spins.", "known_error": "It wasn't checked against measurements. A measured Sommerfeld coefficient is larger than the bare one, by the electrons' coupling to vibrations and spins.", "at_the_fermi_level_per_ev_and_atom": 1.3}, "run_times": ["r²SCAN ground state and Kubo–Greenwood sums in our DFT code (100 atoms): 421 s on 16 vCPUs (AMD EPYC)."]}